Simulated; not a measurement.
{"material": "amorphous SiO₂/largely crystalline HfO₂ with an oxide layer of 50% P and 50% U", "family": "dipole layers between amorphous silica and largely crystalline hafnia", "design": {"dopant": "U", "codopant": "P", "share": 50}, "added_cations_1e14_per_cm2": {"P": 3.63, "U": 3.63}, "method": "Learned potentials made this structure. NEP89 quenched the two films, and PET-MAD relaxed them, and then, with every mass set to 25 u, melted the middle of the stack at 5000 K, held it at 3200 K for 4.5 ps, cooled it to 1400 K in 9 ps and then to 100 K, and relaxed it. r²SCAN at 500 eV (PAW, Γ point, dipole correction) then relaxed it for up to 12 steps, towards 0.12 eV/Å. Atoms tagged 0 stayed where the potentials put them, and those tagged 2 moved as one body. The undoped stacks' and crystalline oxides' values were calculated beforehand in the DFT code, with the same PAW files. A threshold shift is the vacuum step of a blank, which is the same stack with a layer of HfO₂, less this stack's. In trials with P alone, no chain of bonds joined the silica to the hafnia in 3 of 16 cells. The shift of such a cell is that of two separate faces with the oxide between them, and not of a bonded gate stack.", "check_against_measurements": "This method missed its check: for six elements, differences between mean shifts were 0.32 V off, where 0.25 was allowed and predicting no change gives 0.44. That supports a large change's direction, and not its size. The other quantities are unchecked. No measured shift was compared for P. No measured shift was compared for U.", "limits": "There is no silicon channel, gate metal or fixed charge, and the layer was put at the interface by hand. The potentials have no explicit long-range electrostatics. PET-MAD's energies favour large dipoles more than r²SCAN's do, so it probably exaggerates differences between layers. The slab's free faces can set its gap. The melt's height is fixed by an assumed volume for each oxide, which the added thickness mostly repeats.", "note": "This is one small glass. Its step scatters from glass to glass by 0.6 to 1.2 V, depending on the layer, so only the mean of many is a prediction. A state's shares are as the DFT code divides it among the atoms, and another division would give other shares.", "zero_of_the_shifts": "The blank only adds HfO₂ to HfO₂, which should shift nothing, yet its vacuum step lies 0.26 ± 0.05 V from that of the stack with no layer, for an unknown cause. So the zero of these shifts is unsure by about that much, and those from the blank were mostly more negative than the measured ones.", "threshold_shift_of_all_cells_V": {"mean": -0.467, "standard_error": 0.073, "cells": 119, "mean_from_the_stack_with_no_layer": -0.19}, "r2SCAN": {"vacuum_step_hafnia_less_silica_eV": -0.723, "slab_gap_eV": 1.131, "highest_filled_state_shares": {"O": 0.96, "Si": 0.0, "Hf": 0.04, "U": 0.0, "P": 0.0}, "lowest_empty_state_shares": {"O": 0.1, "Si": 0.0, "Hf": 0.01, "U": 0.89, "P": 0.0}, "threshold_shift_V": -0.615, "largest_force_left_eV_per_angstrom": 0.102, "dopants": {"P": {"effective_coordination_number": 3.91, "oxygen_bond_angstrom": 1.536, "share_of_its_oxygens_on_Si": 0.27, "share_of_its_oxygens_on_Hf": 0.53}, "U": {"effective_coordination_number": 4.11, "oxygen_bond_angstrom": 2.015, "share_of_its_oxygens_on_Si": 0.06, "share_of_its_oxygens_on_Hf": 0.88}}, "Si_O_Si_bridges": 43, "oxygens_on_one_Si": 10, "O_O_bonds": 0}, "structure_from_the_learned_potentials": {"cell_angstrom": [10.5, 10.5, 31.0], "elements": "O Si O O O O Si O O O Si O O O Si O O Si O Si O Si O O O Si O Si Si O Si Si O O O O Si O O O O O Si O O O O O Si Si Si Si O O O O O O O O Si O O Si Si Si O O Si O Si O Hf O O O Hf Hf Hf O O O Hf Hf O O O Hf Hf O O Hf O O O O Hf O O Hf Hf Hf O O O O O O Hf O Hf O O O O O Hf O Hf Hf O Hf O Hf O O O O O O Hf O Hf O O O O O Hf Hf O O O O O O O U O O O U O O O O O U O O O U P O P O O O O P O O O P", "tags": "101011110110010110111010100010111101110000100001001010100100000101101100222222211122122112121111122112221122211121212121212121212211221212111211111111111111111111111111111111", "positions_angstrom": [[9.653, 2.456, 22.126], [9.276, 6.598, 8.962], [2.915, 0.391, 11.44], [2.996, 5.014, 5.245], [8.707, 6.483, 13.051], [9.886, 8.523, 11.831], [2.126, 6.062, 12.697], [8.593, 0.135, 12.882], [1.563, 6.036, 6.976], [9.007, 6.33, 10.522], [1.806, 1.298, 12.148], [9.256, 2.443, 7.53], [2.486, 1.594, 8.97], [7.081, 9.832, 10.879], [8.118, 1.306, 7.419], [7.588, 1.908, 11.253], [4.162, 3.66, 12.085], [5.619, 5.34, 8.516], [4.689, 9.042, 11.345], [4.075, 10.315, 10.528], [6.691, 4.638, 16.093], [3.418, 9.474, 7.5], [10.146, 4.182, 15.218], [8.483, 7.932, 8.444], [4.428, 3.36, 14.705], [4.455, 5.193, 5.948], [5.246, 6.572, 5.586], [1.819, 4.564, 6.313], [6.192, 8.898, 11.881], [4.248, 5.209, 7.606], [3.391, 3.438, 13.508], [1.802, 2.902, 9.696], [2.341, 4.746, 13.672], [2.938, 4.038, 9.835], [0.328, 7.123, 8.909], [3.226, 6.027, 11.527], [9.951, 9.772, 12.9], [2.452, 2.109, 13.395], [0.644, 3.569, 8.817], [4.739, 2.2, 7.662], [10.146, 8.079, 6.535], [4.772, 8.794, 6.924], [9.741, 6.914, 11.856], [6.522, 4.073, 7.997], [7.016, 1.912, 6.385], [3.622, 9.763, 9.102], [6.17, 6.789, 8.044], [5.201, 0.977, 10.351], [5.922, 2.996, 6.906], [5.887, 7.631, 6.671], [6.814, 0.868, 10.304], [8.675, 8.676, 7.018], [0.642, 0.293, 12.532], [8.685, 10.321, 7.067], [1.234, 2.416, 11.113], [0.257, 4.085, 6.21], [2.465, 3.141, 6.834], [0.638, 6.151, 12.1], [2.119, 8.528, 7.353], [7.323, 1.287, 8.834], [10.026, 3.853, 7.663], [3.101, 0.407, 6.766], [5.366, 3.873, 5.646], [3.952, 4.718, 10.888], [0.922, 7.451, 7.415], [7.995, 1.642, 12.794], [9.12, 2.69, 13.31], [9.201, 5.213, 8.064], [9.553, 2.711, 14.878], [5.266, 5.209, 10.076], [3.167, 1.871, 7.514], [7.318, 8.254, 6.181], [9.66, 2.43, 24.225], [8.306, 9.434, 25.686], [3.055, 5.93, 25.695], [8.305, 5.93, 25.687], [9.673, 5.929, 24.218], [7.004, 4.178, 25.324], [9.673, 9.432, 24.216], [8.793, 7.917, 19.514], [6.698, 7.343, 11.832], [6.843, 10.176, 18.427], [1.758, 7.68, 25.325], [7.01, 7.681, 25.316], [6.224, 7.551, 17.892], [8.247, 0.694, 23.735], [5.856, 2.432, 25.753], [10.324, 0.668, 21.462], [8.526, 7.744, 21.417], [2.997, 4.173, 23.744], [9.039, 0.575, 20.037], [1.751, 0.682, 25.332], [2.047, 8.838, 15.649], [4.336, 9.41, 22.075], [5.429, 4.423, 20.793], [1.558, 4.914, 21.212], [4.97, 0.283, 17.773], [0.603, 2.43, 25.755], [5.526, 4.178, 23.94], [8.116, 8.494, 17.723], [1.285, 5.02, 16.254], [4.421, 5.931, 24.223], [0.277, 4.178, 23.942], [5.865, 5.936, 25.745], [1.727, 0.592, 20.937], [9.358, 5.851, 21.992], [3.009, 7.683, 23.741], [5.525, 0.684, 23.94], [4.409, 2.432, 24.232], [3.273, 3.776, 19.704], [0.408, 10.159, 15.925], [4.246, 6.077, 22.199], [5.866, 9.429, 25.746], [7.176, 2.473, 20.796], [5.536, 7.682, 23.929], [3.894, 9.11, 17.873], [7.004, 0.683, 25.324], [10.23, 4.611, 17.672], [4.42, 9.432, 24.224], [3.583, 0.65, 21.481], [3.047, 2.433, 25.713], [1.245, 4.36, 19.361], [8.248, 4.172, 23.736], [3.376, 4.376, 21.648], [0.614, 5.934, 25.749], [8.633, 6.665, 16.92], [3.054, 9.434, 25.697], [5.021, 0.844, 19.97], [0.277, 0.685, 23.941], [2.996, 0.694, 23.746], [5.294, 7.632, 21.445], [6.941, 6.488, 21.36], [1.752, 4.178, 25.331], [8.297, 2.432, 25.704], [5.351, 0.778, 15.96], [0.288, 7.681, 23.932], [4.066, 2.464, 22.125], [8.26, 7.683, 23.731], [7.107, 0.365, 20.287], [6.084, 2.509, 15.391], [6.914, 9.133, 21.272], [0.613, 9.428, 25.748], [4.745, 5.26, 17.855], [6.664, 6.915, 14.31], [9.731, 9.367, 22.103], [2.938, 6.456, 15.837], [1.914, 0.687, 16.897], [8.315, 4.157, 21.295], [3.664, 1.908, 17.989], [0.664, 6.709, 15.209], [10.207, 9.183, 14.345], [5.466, 3.529, 19.171], [6.689, 1.775, 13.703], [6.098, 2.489, 17.704], [6.686, 4.943, 12.742], [2.162, 3.196, 16.432], [1.258, 2.433, 18.609], [4.32, 7.146, 17.738], [6.177, 9.22, 13.501], [7.36, 8.916, 15.706], [10.439, 1.446, 15.23], [8.368, 4.726, 16.932], [6.258, 8.384, 14.843], [4.939, 8.174, 15.507], [2.005, 7.452, 15.084], [9.751, 4.042, 20.059], [1.933, 5.701, 18.062], [2.414, 7.433, 13.57], [7.383, 4.483, 19.002], [7.156, 6.303, 12.944], [4.302, 7.313, 19.82], [9.685, 9.589, 17.257], [8.222, 2.674, 15.87], [2.216, 2.049, 17.473]]}, "structure_after_r2SCAN": {"cell_angstrom": [10.5, 10.5, 31.0], "elements": "O Si O O O O Si O O O Si O O O Si O O Si O Si O Si O O O Si O Si Si O Si Si O O O O Si O O O O O Si O O O O O Si Si Si Si O O O O O O O O Si O O Si Si Si O O Si O Si O Hf O O O Hf Hf Hf O O O Hf Hf O O O Hf Hf O O Hf O O O O Hf O O Hf Hf Hf O O O O O O Hf O Hf O O O O O Hf O Hf Hf O Hf O Hf O O O O O O Hf O Hf O O O O O Hf Hf O O O O O O O U O O O U O O O O O U O O O U P O P O O O O P O O O P", "tags": "101011110110010110111010100010111101110000100001001010100100000101101100222222211122122112121111122112221122211121212121212121212211221212111211111111111111111111111111111111", "positions_angstrom": [[9.522, 2.733, 22.254], [9.276, 6.598, 8.962], [2.918, 0.421, 11.44], [2.996, 5.014, 5.245], [8.706, 6.452, 13.076], [9.81, 8.572, 11.916], [2.12, 6.118, 12.716], [8.592, 0.248, 12.932], [1.563, 6.036, 6.976], [9.006, 6.379, 10.533], [1.81, 1.32, 12.162], [9.256, 2.443, 7.53], [2.486, 1.594, 8.97], [7.094, 9.896, 10.945], [8.118, 1.306, 7.419], [7.553, 1.977, 11.297], [4.151, 3.712, 12.116], [5.619, 5.34, 8.516], [4.702, 9.086, 11.372], [4.079, 10.338, 10.524], [6.671, 4.791, 16.207], [3.418, 9.474, 7.5], [10.099, 4.3, 15.352], [8.483, 7.932, 8.444], [4.377, 3.43, 14.756], [4.455, 5.193, 5.948], [5.246, 6.572, 5.586], [1.819, 4.564, 6.313], [6.191, 8.983, 11.953], [4.248, 5.209, 7.606], [3.367, 3.492, 13.53], [1.804, 2.906, 9.699], [2.317, 4.798, 13.684], [2.936, 4.044, 9.851], [0.328, 7.123, 8.909], [3.204, 6.067, 11.528], [9.924, 9.841, 12.96], [2.451, 2.145, 13.407], [0.644, 3.569, 8.817], [4.739, 2.2, 7.662], [10.146, 8.079, 6.535], [4.772, 8.794, 6.924], [9.712, 6.957, 11.884], [6.522, 4.073, 7.997], [7.016, 1.912, 6.385], [3.622, 9.763, 9.102], [6.17, 6.789, 8.044], [5.204, 1.002, 10.343], [5.922, 2.996, 6.906], [5.887, 7.631, 6.671], [6.82, 0.915, 10.327], [8.675, 8.676, 7.018], [0.653, 0.309, 12.564], [8.685, 10.321, 7.067], [1.227, 2.421, 11.115], [0.257, 4.085, 6.21], [2.465, 3.141, 6.834], [0.63, 6.231, 12.129], [2.119, 8.528, 7.353], [7.323, 1.287, 8.834], [10.026, 3.853, 7.663], [3.101, 0.407, 6.766], [5.366, 3.873, 5.646], [3.938, 4.751, 10.9], [0.922, 7.451, 7.415], [7.97, 1.744, 12.85], [9.08, 2.805, 13.394], [9.201, 5.213, 8.064], [9.515, 2.829, 14.962], [5.258, 5.224, 10.08], [3.167, 1.871, 7.514], [7.318, 8.254, 6.181], [9.553, 2.694, 24.375], [8.198, 9.698, 25.836], [2.948, 6.194, 25.846], [8.198, 6.193, 25.837], [9.566, 6.193, 24.369], [6.896, 4.441, 25.475], [9.566, 9.695, 24.367], [8.697, 8.138, 19.652], [6.711, 7.43, 11.951], [6.822, 10.356, 18.58], [1.651, 7.943, 25.476], [6.903, 7.944, 25.467], [6.179, 7.725, 17.968], [8.14, 0.958, 23.886], [5.748, 2.696, 25.904], [10.249, 0.919, 21.639], [8.436, 8.014, 21.566], [2.89, 4.436, 23.895], [8.985, 0.833, 20.198], [1.643, 0.946, 25.483], [2.046, 8.936, 15.667], [4.247, 9.663, 22.211], [5.409, 4.645, 20.949], [1.522, 5.117, 21.326], [4.962, 0.51, 17.906], [0.496, 2.694, 25.905], [5.419, 4.442, 24.091], [8.086, 8.68, 17.837], [1.256, 5.156, 16.362], [4.314, 6.194, 24.373], [0.17, 4.441, 24.092], [5.758, 6.199, 25.895], [1.649, 0.886, 21.109], [9.257, 6.07, 22.105], [2.902, 7.946, 23.891], [5.418, 0.948, 24.091], [4.301, 2.695, 24.382], [3.264, 3.99, 19.834], [0.403, 10.259, 15.986], [4.159, 6.336, 22.324], [5.759, 9.692, 25.897], [7.13, 2.74, 20.908], [5.428, 7.946, 24.079], [3.901, 9.328, 17.952], [6.896, 0.947, 25.474], [10.201, 4.802, 17.795], [4.313, 9.696, 24.375], [3.506, 0.906, 21.641], [2.939, 2.697, 25.864], [1.199, 4.559, 19.488], [8.14, 4.435, 23.887], [3.338, 4.618, 21.804], [0.506, 6.198, 25.9], [8.531, 6.784, 17.052], [2.947, 9.697, 25.847], [4.988, 1.112, 20.11], [0.17, 0.948, 24.092], [2.888, 0.958, 23.896], [5.201, 7.887, 21.604], [6.857, 6.752, 21.534], [1.645, 4.441, 25.482], [8.19, 2.696, 25.855], [5.355, 0.926, 16.077], [0.18, 7.945, 24.082], [4.001, 2.711, 22.272], [8.153, 7.946, 23.882], [7.056, 0.59, 20.42], [6.054, 2.64, 15.46], [6.838, 9.384, 21.425], [0.506, 9.691, 25.898], [4.719, 5.454, 17.999], [6.794, 7.104, 14.442], [9.643, 9.618, 22.249], [2.925, 6.552, 15.908], [1.8, 0.827, 17.08], [8.232, 4.407, 21.441], [3.603, 2.082, 18.085], [0.652, 6.819, 15.271], [10.156, 9.285, 14.426], [5.392, 3.76, 19.307], [6.676, 1.885, 13.784], [6.06, 2.674, 17.846], [6.564, 5.071, 12.965], [2.08, 3.316, 16.532], [1.224, 2.628, 18.757], [4.286, 7.357, 17.834], [6.154, 9.339, 13.572], [7.319, 9.134, 15.826], [10.386, 1.55, 15.315], [8.323, 4.838, 17.071], [6.265, 8.541, 14.934], [4.944, 8.283, 15.587], [2.005, 7.536, 15.126], [9.691, 4.293, 20.22], [1.904, 5.863, 18.168], [2.416, 7.476, 13.615], [7.326, 4.706, 19.129], [7.144, 6.401, 13.074], [4.296, 7.556, 19.906], [9.705, 9.662, 17.332], [8.177, 2.816, 15.957], [2.143, 2.199, 17.604]]}, "run_times": ["melt and quench of 2 cells with the learned potential PET-MAD, 64 runs (174 atoms): 2,369 to 5,615 s each on 4 vCPUs (AMD EPYC, Intel Xeon).", "r²SCAN relaxation, 128 runs (174 atoms): 483 to 8,116 s each on 16 vCPUs (AMD EPYC, Intel Xeon).", "HSE06 single point, 4 runs (174 atoms): 619 to 844 s each on 16 vCPUs (AMD EPYC)."]}